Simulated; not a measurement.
{"formula": "CoRh3Sb4", "space_group": "Pm", "property": "band gap", "method": {"name": "HSE06, without phonons or spin–orbit coupling", "program": "dft", "known_error": "In our tests HSE06 closed several narrow gaps, of up to 0.3 eV, and an optical one of 0.75 eV. A zero can also be false where the real crystal has a lower symmetry."}, "notes": ["The run keeps the crystal's symmetry, so it could miss a gap that needs orbitals or charges to order.", "The remaining notes are on the crystal's structure and ground state.", "r²SCAN puts the magnetic metals Cr, Fe and Co too low in energy beside many of their compounds, so one that has been made can seem unstable, most of all where that element is among its competing phases."], "caution": "The crystal's structure or ground state is in some doubt; see the notes after the results.", "structure": {"cell": {"a": 5.531, "b": 3.943, "c": 6.825, "beta": 90.12}, "sites": [["Co", "1a", 0, 0, 0], ["Rh", "1a", 0.4996, 0, 0.0196], ["Rh", "1b", 0.4927, 0.5, 0.4943], ["Rh", "1b", 0.9919, 0.5, 0.5223], ["Sb", "1a", 0.2256, 0, 0.3379], ["Sb", "1a", 0.7332, 0, 0.6807], ["Sb", "1b", 0.2504, 0.5, 0.8472], ["Sb", "1b", 0.7727, 0.5, 0.1699]], "relaxed_in": "r²SCAN", "starting_structure": "a calculated one from the Open Quantum Materials Database"}, "values": {"band_gap_eV": 0.0}, "ground_state": {"method": "r²SCAN", "program": "dft", "energy_above_hull_meV_per_atom": 67, "band_gap_eV": 0.0, "band_gap_with_spin_orbit_eV": 0.0, "magnetic_order": "antiferromagnetic"}, "notes_on_the_results": {"notes": ["The remaining notes are on the crystal's structure and ground state.", "Only some starts reach its moments, and DFT often gives such a metal moments that the real one lacks, so this one's may not be real."]}, "run_times": {"this_property": ["HSE06 single point with band energies (16 atoms, 50 k-points, bands at 11 k-points, spin-polarised): 2.4 min on 16 vCPUs (AMD EPYC).", "HSE06 single point (16 atoms, 50 k-points, spin-polarised): 1.9 min on 16 vCPUs (AMD EPYC).", "Together these used 67 vCPU-minutes."]}}